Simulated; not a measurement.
{"formula": "Ga2AlSb3", "space_group": "I-4m2", "property": "vacancy", "of": {"defect": "Sb vacancy", "site": ["Sb", "2c", 0, 0.5, 0.25], "ends_as": "Ga on Sb's site beside a vacancy of Ga", "charge": 0}, "method": {"name": "r²SCAN+rVV10 supercell, relaxed in a fixed cell", "program": "dft", "known_error": "In 25 pure metals the vacancy's energy was 0.3 eV from the measured one on average and up to 1.1 eV off, and five vacancies other than O's in compounds with a gap were 0.2 to 1.1 eV too low; no alloy or metallic compound was checked, and of magnetic compounds only two oxides, whose O vacancies were 0.3 and 0.9 eV too high."}, "notes": ["It is in a supercell of 60 atoms that repeats every 11.5 Å.", "In the compound the chemical potential of Sb is at most its element's, and wherever it is lower, the vacancy costs less by as much.", "This functional tends to spread holes that may really be localised, with a distortion and a deep level, and no starting structure was made to localise a single one.", "Only the neutral defect was calculated, though in a crystal with a gap a charged one may cost less.", "An element's sites are numbered in the order in which the structure lists them.", "The values leave out spin–orbit coupling.", "The remaining notes are on the crystal's structure and ground state.", "Without spin–orbit coupling, a narrow gap in r²SCAN+rVV10 of a compound of Sb, Te, Hg or Tl can be too wide as well as too narrow.", "With spin–orbit coupling a gap in r²SCAN+rVV10 is usually too narrow, so it needn't be nearer the real one than the gap without."], "values": {"formation_energy_with_its_atom_put_in_its_element_eV": 3.13, "the_same_with_no_atom_moved_eV": 3.98, "element_as": "rhombohedral Sb (space group R-3m)", "change_of_net_moment_muB": null}, "structure": {"cell": {"a": 4.329, "c": 18.37}, "sites": [["Ga", "4e", 0, 0, 0.3328], ["Al", "2a", 0, 0, 0], ["Sb", "2c", 0, 0.5, 0.25], ["Sb", "4f", 0, 0.5, 0.584]], "relaxed_in": "r²SCAN+rVV10", "starting_structure": "a guess, made by putting other elements into another crystal's structure, and relaxing or resizing it with learned potentials"}, "ground_state": {"method": "r²SCAN+rVV10", "program": "dft", "energy_above_hull_meV_per_atom": 3, "magnetic_order": "none"}, "notes_on_the_results": {"notes": ["Of the sites that DFT relaxed, the cheapest is Sb1. The energy with no atom moved is rough, since it adds the gain by relaxing as found on the relaxation's coarser k-points.", "Relaxing moves the nearest atoms: 4 Ga by 0.09 to 2.35 Å inwards. That counts only the distance from the site, and the whole move is up to 2.94 Å. One Ga atom moves into the empty site and leaves its own, so the defect is an antisite beside a vacancy of Ga. The distances that shorten by 0.4 Å or more, to under 3.6 Å, are 3 Ga–Ga from 4.32 to 2.47 Å.", "It has no moment in this cell, where both spins share an odd number of electrons equally, though a lone vacancy would have at least one unpaired. The crystal's gap in r²SCAN+rVV10 is 0.84 eV, and the vacancy leaves 3.0 holes in the valence band or near it. Its filled levels lie in the valence band or near it, so any electrons that it frees lie that low, which doesn't rule out a deep donor. Electrons or holes crowd the band of so small a cell, and an estimate of that, 0.26 eV, has been taken off the energy. Even so, the vacancy's energy can lie 0.5 eV from a lone one's.", "The final run's finer k-points raised the vacancy's energy by 0.09 eV, which is included. A learned potential (PET-OMat) gave DFT its first guesses. It also pushed the atoms around this vacancy to look for other minima, and the lowest that it reached in that way led DFT to the form that counts. Such a search can miss a still lower one. Also relaxed: Sb1 from its first guess, 0.35 eV higher (its largest move is Ga's 1.01 Å and its shortest new contact is Ga–Ga at 2.98 Å); Sb1 from the undistorted crystal, 0.37 eV higher (its largest move is Ga's 1.00 Å and its shortest new contact is Ga–Ga at 3.01 Å); Sb2, 0.38 eV higher (its largest move is Al's 0.79 Å, its shortest new contact is Al–Al at 2.98 Å and its highest filled level lies about 0.2 eV above the valence band)."]}, "run_times": {"this_property": ["The learned potential PET-OMat, relaxations of a supercell with a vacancy (59 atoms, 2 defect positions): 59 s on 16 vCPUs (AMD EPYC).", "r²SCAN+rVV10 relaxation in a fixed cell, 7 runs (8 k-points): from 47 s (60 atoms, 5 steps) to 2.9 min (59 atoms, 19 steps) on 16 vCPUs (AMD EPYC), summing to 13 min.", "r²SCAN+rVV10 single point, 13 runs (59 atoms): from 31 s (8 k-points) to 1.7 min (8 k-points, spin-polarised) on 16 vCPUs (AMD EPYC), summing to 15 min.", "r²SCAN+rVV10 single point, 2 runs (6 atoms): 14 s (80 k-points) and 32 s (240 k-points) on 4 vCPUs (AMD EPYC).", "Together these used 7.7 vCPU-hours.", "Its runs, timed or not, include those on the perfect crystal, but not any shared ones behind its element's energy."]}}